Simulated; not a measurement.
{"formula": "NbS2", "space_group": "P6_3/mmc", "property": "surface energy and band edges", "of": {"face": "(0 0 0 1)", "termination": "S, with Nb at 1.56 Å beneath it as cut"}, "method": {"name": "r²SCAN+rVV10 on a slab, with HSE06 for the band edges that are marked so", "program": "dft", "known_error": "Magnets with a gap are untested, and on ten faces of other crystals ionisation energies were on average 0.8 eV too low in r²SCAN and 0.4 eV off in HSE06, and up to 1.7 and 1.1 too low."}, "notes": ["The slab was started in the crystal's magnetic order, and no other was tried at the face.", "Layers, chains or molecules can stay where the learned potential left them, with forces under the limit, so the outer atoms' moves are unsure.", "The moments are sizes, for each element's outermost atoms, however deep those lie. Each is within a sphere whose radius is about 0.4 of its atom's shortest bond, so a change in that bond at the face changes the value by that alone.", "The cut breaks no bond between nearest neighbours.", "The slab's atoms weren't shaken in DFT, so any distortion that orders the orbitals at the face may have been missed. In our tests with a U on six faces whose ions have a choice of orbitals, shaking lowered two surface energies, by 12 and 23%.", "The slab is bare and stoichiometric. A learned potential (PET-OMat) chose its cut and starting positions, from which r²SCAN+rVV10 relaxed it, with its middle held. A reconstruction may have been missed.", "The remaining notes are on the crystal's structure and ground state.", "r²SCAN+rVV10 can choose the wrong magnetic order, or give one to a crystal that really has none."], "caution": "The crystal's structure or ground state is in some doubt; see the notes after the results.", "values": {"surface_energy_J_per_m2": 0.2, "cleavage_energy_meV_per_A2": 24.5, "ionisation_energy_eV": 6.32, "electron_affinity_eV": 6.16, "ionisation_energy_hse06_eV": 6.5, "electron_affinity_hse06_eV": 5.97, "gap_at_face_eV": 0.15, "tensile_surface_stress_averaged_over_directions_N_per_m": 0.0, "outer_atoms_move_out_from_slab_middle_A": {"S": 0.01}, "moment_within_spheres_of_topmost_atoms_μB": {"Nb": {"least": 0.12, "greatest": 0.43}}, "their_moment_within_spheres_in_the_crystal_μB": {"Nb": {"least": 0.11, "greatest": 0.42}}}, "structure": {"cell": {"a": 3.34, "c": 12.14}, "sites": [["Nb", "2b", 0, 0, 0.25], ["S", "4f", "1/3", "2/3", 0.1216]], "relaxed_in": "r²SCAN+rVV10", "starting_structure": "a calculated one from the Materials Project", "slab": {"atoms": 48, "thickness_A": 24.3, "surface_cell": {"a": 3.34, "b": 11.58, "gamma": 90.0}}}, "ground_state": {"method": "r²SCAN+rVV10", "program": "dft", "energy_above_hull_meV_per_atom": 0, "magnetic_order": "antiferromagnetic"}, "notes_on_the_results": {"notes": ["The remaining notes are on the crystal's structure and ground state.", "In its magnetic order, a distortion shifts atoms by up to 0.02 Å, which is averaged out in the structure that is given.", "Calculated moments can open a gap as narrow as this crystal's in one that is really a metal, as r²SCAN's do in TaSe₂, though a real gap may also be wider."]}, "run_times": {"this_property": ["The learned potential PET-OMat, first guess at the structure, which DFT may not use (24 atoms): 10 s on 4 vCPUs (AMD EPYC).", "The learned potential PET-OMat, screening and relaxations of candidate slabs, 2 runs: 1.7 min (at most 96 atoms, 7 faces) and 6.2 min (at most 200 atoms, 6 faces) on 16 vCPUs (Intel Xeon).", "r²SCAN+rVV10 relaxation in a fixed cell, 2 runs (14 k-points, spin-polarised, cell with vacuum): 14 s (24 atoms, 4 steps) and 21 s (48 atoms, 2 steps) on 16 vCPUs (AMD EPYC).", "r²SCAN+rVV10 single point, 4 runs (spin-polarised): from 11 s (24 atoms, 10 k-points, cell with vacuum) to 38 s (48 atoms, 27 k-points, cell with vacuum) on 16 vCPUs, summing to 73 s.", "r²SCAN+rVV10 single point with band energies, 3 runs (spin-polarised): from 7 s (24 atoms, 24 k-points, bands at 1 k-point) to 65 s (48 atoms, 27 k-points, bands at 23 k-points, cell with vacuum) on 16 vCPUs (AMD EPYC), summing to 82 s.", "HSE06 single point with band energies, 2 runs (24 atoms, 24 k-points, spin-polarised): 64 s (bands at 7 k-points) and 66 s (bands at 4 k-points) on 16 vCPUs (AMD EPYC).", "PBEsol+U single point (24 atoms, 6 k-points, spin-polarised): 7 s on 4 vCPUs (AMD EPYC).", "HSE06 single point, 2 runs (24 atoms, spin-polarised): 5.2 min (24 k-points) and 21 min (10 k-points, cell with vacuum) on 16 vCPUs.", "Together these used 10 vCPU-hours."]}}